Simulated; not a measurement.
{"formula": "Fe3(BO3)2", "space_group": "Pnnm", "property": "magnetic ground state among collinear orders", "method": {"name": "r²SCAN+U (U = 2.5 eV on Fe)", "program": "dft", "known_error": "On oxides and halides with a U in our tests, it told rightly whether a magnet has a net moment or is an antiferromagnet in 158 of 184, missed measured ordered moments by 0.3 μB on average, and gave an order to 10 of 11 that really have none. Its competing phases and elements may have used any of our builds. Put on one zero, their energies agreed within 0.13 meV per atom in nine of ten, but about one magnetic run in fifty ended in another state."}, "notes": ["The moments are spins alone, and a site's is that within a sphere whose radius is about 0.4 of its atom's shortest bond.", "A label such as Fe1 counts that element's sites, in the structure's order.", "In our tests on oxides, the gap in r²SCAN with a U missed measured ones by 0.5 eV on average, and was about as often too wide as too narrow."], "caution": "Some of these results are doubtful; see the notes after them.", "structure": {"cell": {"a": 4.598, "b": 5.542, "c": 8.591}, "sites": [["Fe", "2a", 0, 0, 0], ["Fe", "4f", 0, 0.5, 0.189], ["B", "4g", 0.4581, 0.2582, 0], ["O", "4g", 0.2496, 0.6926, 0], ["O", "8h", 0.1953, 0.7195, 0.363]], "relaxed_in": "r²SCAN+U (U = 2.5 eV on Fe)", "starting_structure": "a calculated one from the Open Quantum Materials Database"}, "values": {"magnetic_order": "antiferromagnetic", "kind_of_order_is_decided_in_this_method": true, "net_moment_μB_per_formula_unit": 0.0, "site_moments_μB": {"Fe1": [3.44, -3.44], "Fe2": [3.5, -3.5], "O1": [0.07, -0.07], "O2": [0.03, -0.03]}, "list_of_orders": [{"order": "the ground state's order (spins opposed in none of the Fe1–Fe2 pairs at 3.21 Å, all at 3.52 Å and all of the Fe1–Fe1 pairs at 5.60 Å)", "energy_meV_per_magnetic_atom": -11.7}, {"order": "spins opposed in half of the Fe1–Fe2 pairs at 3.21 Å, half at 3.52 Å and none of the Fe1–Fe1 pairs at 5.60 Å", "energy_meV_per_magnetic_atom": -11.2}, {"order": "spins opposed in half of the Fe1–Fe2 pairs at 3.21 Å, half at 3.52 Å and all of the Fe1–Fe1 pairs at 5.60 Å", "energy_meV_per_magnetic_atom": -11.0}, {"order": "spins opposed in all of the Fe1–Fe2 pairs at 3.21 Å, half at 3.52 Å and half of the Fe1–Fe1 pairs at 5.60 Å", "energy_meV_per_magnetic_atom": -5.6}, {"order": "parallel spins", "energy_meV_per_magnetic_atom": 0}]}, "ground_state": {"method": "r²SCAN+U", "program": "dft", "energy_above_hull_meV_per_atom": 5}, "notes_on_the_results": {"notes": ["By their coarse meshes of k-points, the list's energies can be several meV off.", "The lowest calculated mixture of competing phases rests on the fitted energy of Fe, with which that metal's compounds are usually off by 0.1 eV for each of its atoms, and seldom by over 0.3. Alloys and other metal-rich compounds of Fe are left out in r²SCAN+U, and one of them might lower the mixture.", "Spins are parallel out to 3.25 Å, and opposed in all of the Fe1–Fe2 pairs at 3.52 Å and in all of the Fe2–Fe2 pairs at 3.75 Å. The spins form alternating (100) layers, 2.3 Å apart.", "This is the lowest state found from 25 collinear starts. The list's distances and energies, per Fe, are from rougher runs with fewer k-points, on the structure relaxed from parallel spins. With the full k-points, and relaxed only where that promised a gain, this state lies 11.7 meV per Fe below parallel spins. Relaxing this order promised next to no gain, so its structure is the one to which the parallel start relaxed. The list leaves out further states, from −11.0 up.", "The electrons with a U may settle in several states, and this is the lowest that a search found in this cell."]}}